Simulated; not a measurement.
{"formula": "V6Zn2C", "space_group": "P-62m", "property": "orbital make-up of the electronic states", "method": {"name": "r²SCAN, with Löwdin's projections of the states", "program": "our DFT code", "known_error": "In our tests on 61 crystals, our DFT code and VASP agreed within 0.05 eV on a centre and 1 point on a share nine times in ten, but another choice of orbitals often changes a share by 10 to 60% of itself, and typically moves a centre by 0.1 eV, or by 0.3 for an early metal's d and 0.7 for a metal's p."}, "notes": ["Our DFT code projects the states on free atoms' orbitals, made orthogonal by Löwdin's method, and our own script averages over energy, so counts and shares are approximate.", "A shell's centre is the mean energy of the middle 80% of its filled states, over all its element's atoms, and its marks are the means around their 10% and 90% points. Its count includes its share of the bonds, so a formally empty shell has one too.", "In our tests against measurement (in arXiv:1505.05245 and arXiv:2007.11150), r²SCAN put the d states of Zn and Cd 1.6 to 3.2 eV too high.", "Energies are from the Fermi level, and states are counted down to −17 eV. A shell may have gaps between its marks, so its centre is a mean and needn't be a level. Weight in a distant band can pull a mark far out, and the centre too.", "Densities of states are of both spins, and are converged to about 5%, except beside narrow peaks and in dips. Those at the Fermi level are averaged over about 0.1 eV, so beside a steep edge they take in its tail.", "The rest of the states lies in shells that aren't named, such as most elements' outer s, or in no orbital, as between the atoms. Most metals' empty p shells aren't projected on, so their neighbours' counts and shares take in part of that weight."], "values": {"filled_shells": {"V 3d": {"electrons_per_atom": 4.0, "centre_eV": -1.55, "lower_mark_eV": -4.5, "upper_mark_eV": -0.4}, "Zn 3d": {"electrons_per_atom": 9.9, "centre_eV": -7.14, "lower_mark_eV": -7.3, "upper_mark_eV": -6.9}, "C 2p": {"electrons_per_atom": 3.5, "centre_eV": -4.5, "lower_mark_eV": -5.6, "upper_mark_eV": -2.3}}, "states_at_the_fermi_level_per_eV_per_atom": 0.81, "mean_states_per_eV_per_atom_in_ranges_from_the_fermi_level": {"−1.5 to 0 eV": 1.21, "−0.3 to 0 eV": 0.85, "0 to 0.3 eV": 0.55, "0 to 1.5 eV": 0.64}, "shares_at_the_fermi_level_percent": {"V 3d": 87, "C 2p": 2, "Zn 3d": 1, "the rest": 10}, "states_at_the_fermi_level_per_eV_per_atom_of_its_element": {"V 3d": 1.06, "Zn 3d": 0.038, "C 2p": 0.12}}, "structure": {"cell": {"a": 6.576, "c": 2.994}, "sites": [["V", "3f", 0.2365, 0, 0], ["V", "3g", 0.6506, 0, 0.5], ["Zn", "2c", "1/3", "2/3", 0], ["C", "1b", 0, 0, 0.5]], "relaxed_in": "r²SCAN", "starting_structure": "a calculated one from the Alexandria database"}, "ground_state": {"method": "r²SCAN", "program": "our DFT code", "energy_above_hull_meV_per_atom": 71, "magnetic_order": "none"}, "notes_on_the_results": {"notes": ["Within 1.5 eV of the Fermi level the density of states, per eV and atom and averaged over about 0.1 eV, is highest (1.65) at −0.75 eV. It stays above half of that from −1.53 to −0.43 eV, which reaches beyond those 1.5 eV. Within 1.5 eV of the Fermi level it is lowest (0.25) at +0.30 eV."]}, "run_times": {"this_property": ["Our DFT code, r²SCAN single point with density of states (9 atoms, 432 k-points, 3,168-point k-mesh for the density of states): 77 s on 4 vCPUs (AMD EPYC)."]}}